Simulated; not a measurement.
{"formula": "LiHgPd2F8", "space_group": "C2/m", "property": "a calculation that gave no result", "of": {"calculation": "magnetocrystalline anisotropy", "settings": {"functional": "r2SCAN", "self-consistent": false}}, "method": {"name": "magnetocrystalline anisotropy, for the crystal as relaxed in r²SCAN", "program": "dft"}, "notes": ["The remaining notes are on the crystal's structure and ground state.", "r²SCAN can choose the wrong magnetic order, or give one to a crystal that really has none."], "caution": "The crystal's structure or ground state is in some doubt; see the notes after the results.", "structure": {"cell": {"a": 6.908, "b": 6.549, "c": 7.109, "beta": 94.3}, "sites": [["Li", "2a", 0, 0, 0], ["Hg", "2c", 0, 0, 0.5], ["Pd", "4i", 0.4899, 0, 0.2347], ["F", "4i", 0.2973, 0, 0.0184], ["F", "4i", 0.3269, 0, 0.5346], ["F", "8j", 0.0071, 0.1998, 0.7702]], "relaxed_in": "r²SCAN", "starting_structure": "a calculated one from the Alexandria database"}, "ground_state": {"method": "r²SCAN", "program": "dft", "energy_above_hull_meV_per_atom": 60, "magnetic_order": "antiferromagnetic", "kind_of_order_is_decided_in_this_method": false}, "notes_on_the_results": {"notes": ["The anisotropy is not settled, since second variation couldn't be solved, and self-consistent runs alone aren't made for an order of so low a symmetry. The finest k-mesh has 48 points, with a smearing of 0.05 eV.", "The remaining notes are on the crystal's structure and ground state.", "The magnetic order is undecided, since the lowest states are too close to rank with confidence.", "The gap depends on the order: in r²SCAN and on the same k-points, another state, with a net moment of 1.0 μB per formula unit, has a gap that is 0.07 eV narrower.", "Without a U, the gap in r²SCAN of a compound with moments on an open d shell can be several times too narrow."]}, "run_times": {"this_calculation": ["r²SCAN single point with force-theorem magnetic anisotropy, stopped by an error (24 atoms, 48 k-points, spin-polarised): 77 s on 16 vCPUs (Intel Xeon).", "r²SCAN single point (24 atoms, 48 k-points, spin-polarised): 35 s on 16 vCPUs (Intel Xeon).", "pymatgen, Ewald sums of magnetic dipoles: 1 s on 4 vCPUs (AMD EPYC).", "Together these used 30 vCPU-minutes."]}}